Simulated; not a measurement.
{"material": "amorphous MgSrO₂ on 4H-SiC", "family": "amorphous insulators on GaN and silicon carbide", "design": {"channel": "4H-SiC", "host": "Mg", "guest": "Sr", "share": 0.5, "nitrogen": 0}, "what": "one periodic stack of amorphous MgSrO₂ and 4H-SiC(0001), with two interfaces", "formula": "Mg27Sr27C120H24O66Si120", "method": "Quenched from the melt with the learned potential PET-MAD, and partly relaxed in r²SCAN with the channel's inner planes held. The barriers use this stack's line-up, HSE06 edges for the channel, and dielectric-dependent PBE0 edges for the vibrating glass. The channel is two mirrored halves, whose backs are capped with hydrogen and face each other across a gap.", "check_against_measurements": {"summary": "Barriers for holes were compared with 18 photoemission values from three groups, mostly of simple oxides on GaN. A change of insulator within one group's values was 0.63 eV off, against 1.03 eV for predicting no change, but among the metal oxides alone it was hardly better than predicting no change. Barriers for electrons failed the same check (1.6 eV off, no better than no change), and oxynitrides, the interface's own dipole and the other properties are unchecked.", "properties": {"barrier for holes": {"bar": "missed, with an error in a change of 0.63 eV, where 0.5 was allowed and predicting no change gives 1.03", "least_change_taken_as_resolved": "0.65 eV"}}, "failed": {"barrier for electrons": "an error in a change of 1.63 eV, against a bar of 0.50 and 1.60 for predicting no change"}}, "known_limit": "Against 12 measured cases on GaN and SiC, ten of this method's conduction edges were within about 0.8 eV, as often high as low. MgO's was about 3 eV too low, and that of an oxide of Al and Ti 1.5 eV too high. So a change in the barrier for electrons between insulators was no better than predicting none.", "caveats": ["By our own rule, a cell is partly crystallised if its cations' strongest Bragg peak is over half a perfect crystal's. Glassy ones have 0.15 to 0.4 of it, and some lie between.", "The hybrid's gaps of these glasses can miss those of real films by about 2 eV either way. Silica's is 9.9 eV against a measured 8.9 (Afanas'ev and Stesmans, 2000), and MgO's barriers on GaN are 2.3 eV for holes and 0.1 for electrons, against a measured 1.2 and 2.8 (Supardan and colleagues, 2019)."], "quench_ps": 13.8, "partly_crystallised": false, "strongest_bragg_peak_of_the_cations": 0.238, "barriers_ev": {"electrons": -0.42, "holes": 2.204}, "r2scan_gap_at_one_k_point_ev": 1.475, "largest_force_left_ev_angstrom": 0.085, "structure_from_learned_potential": {"lattice_angstrom": [[9.228, 5.328, 0.0], [-9.228, 5.328, 0.0], [0.0, 0.0, 48.014]], "sites_fractional": [["Si", 0.0019, 0.5008, 0.572], ["Si", 0.1659, 0.834, 0.5718], ["Si", 0.9976, 0.0019, 0.5725], ["Si", 0.162, 0.3299, 0.5699], ["Si", 0.331, 0.6648, 0.5708], ["Si", 0.3313, 0.1664, 0.5715], ["Si", 0.4991, 0.4996, 0.571], ["Si", 0.6645, 0.8384, 0.57], ["Si", 0.4962, 0.9979, 0.5703], ["Si", 0.6614, 0.3304, 0.5711], ["Si", 0.8327, 0.6696, 0.5721], ["Si", 0.8307, 0.1677, 0.5694], ["C", 0.1664, 0.6678, 0.5581], ["C", 0.3312, 0.9994, 0.5579], ["C", 0.1645, 0.1648, 0.5577], ["C", 0.3319, 0.499, 0.558], ["C", 0.4958, 0.8322, 0.5574], ["C", 0.4979, 0.334, 0.5579], ["C", 0.6657, 0.6684, 0.5584], ["C", 0.8327, 0.0012, 0.5573], ["C", 0.6622, 0.1651, 0.5573], ["C", 0.8319, 0.5004, 0.5593], ["C", 0.9992, 0.8345, 0.559], ["C", 0.9982, 0.3344, 0.5571], ["Si", 0.1666, 0.6669, 0.5186], ["Si", 0.3328, 0.9998, 0.5185], ["Si", 0.1661, 0.1659, 0.5185], ["Si", 0.3332, 0.4998, 0.5184], ["Si", 0.499, 0.8331, 0.5181], ["Si", 0.4995, 0.3335, 0.5185], ["Si", 0.6667, 0.6668, 0.5186], ["Si", 0.8337, 0.0002, 0.5183], ["Si", 0.6656, 0.1664, 0.5182], ["Si", 0.8332, 0.5002, 0.5191], ["Si", 0.9999, 0.8337, 0.519], ["Si", 0.9997, 0.3338, 0.5182], ["C", 0.1667, 0.5, 0.5053], ["C", 0.3333, 0.8333, 0.5053], ["C", 0.1667, 1.0, 0.5053], ["C", 0.3333, 0.3333, 0.5053], ["C", 0.5, 0.6667, 0.5053], ["C", 0.5, 0.1667, 0.5053], ["C", 0.6667, 0.5, 0.5053], ["C", 0.8333, 0.8333, 0.5053], ["C", 0.6667, 1.0, 0.5053], ["C", 0.8333, 0.3333, 0.5053], ["C", 0.0, 0.6667, 0.5053], ["C", 0.0, 0.1667, 0.5053], ["Si", 0.1667, 0.5, 0.4659], ["Si", 0.3333, 0.8333, 0.4659], ["Si", 0.1667, 1.0, 0.4659], ["Si", 0.3333, 0.3333, 0.4659], ["Si", 0.5, 0.6667, 0.4659], ["Si", 0.5, 0.1667, 0.4659], ["Si", 0.6667, 0.5, 0.4659], ["Si", 0.8333, 0.8333, 0.4659], ["Si", 0.6667, 1.0, 0.4659], ["Si", 0.8333, 0.3333, 0.4659], ["Si", 0.0, 0.6667, 0.4659], ["Si", 0.0, 0.1667, 0.4659], ["C", 0.1667, 0.6667, 0.4527], ["C", 0.3333, 0.0, 0.4527], ["C", 0.1667, 0.1667, 0.4527], ["C", 0.3333, 0.5, 0.4527], ["C", 0.5, 0.8333, 0.4527], ["C", 0.5, 0.3333, 0.4527], ["C", 0.6667, 0.6667, 0.4527], ["C", 0.8333, 0.0, 0.4527], ["C", 0.6667, 0.1667, 0.4527], ["C", 0.8333, 0.5, 0.4527], ["C", 0.0, 0.8333, 0.4527], ["C", 0.0, 0.3333, 0.4527], ["Si", 0.1667, 0.6667, 0.4134], ["Si", 0.3333, 0.0, 0.4134], ["Si", 0.1667, 0.1667, 0.4134], ["Si", 0.3333, 0.5, 0.4134], ["Si", 0.5, 0.8333, 0.4134], ["Si", 0.5, 0.3333, 0.4134], ["Si", 0.6667, 0.6667, 0.4134], ["Si", 0.8333, 0.0, 0.4134], ["Si", 0.6667, 0.1667, 0.4134], ["Si", 0.8333, 0.5, 0.4134], ["Si", 0.0, 0.8333, 0.4134], ["Si", 0.0, 0.3333, 0.4134], ["C", 1.0, 0.5, 0.4004], ["C", 0.1667, 0.8333, 0.4004], ["C", 0.0, 0.0, 0.4004], ["C", 0.1667, 0.3333, 0.4004], ["C", 0.3333, 0.6667, 0.4004], ["C", 0.3333, 0.1667, 0.4004], ["C", 0.5, 0.5, 0.4004], ["C", 0.6667, 0.8333, 0.4004], ["C", 0.5, 1.0, 0.4004], ["C", 0.6667, 0.3333, 0.4004], ["C", 0.8333, 0.6667, 0.4004], ["C", 0.8333, 0.1667, 0.4004], ["Si", 1.0, 0.5, 0.361], ["Si", 0.1667, 0.8333, 0.361], ["Si", 0.0, 0.0, 0.361], ["Si", 0.1667, 0.3333, 0.361], ["Si", 0.3333, 0.6667, 0.361], ["Si", 0.3333, 0.1667, 0.361], ["Si", 0.5, 0.5, 0.361], ["Si", 0.6667, 0.8333, 0.361], ["Si", 0.5, 1.0, 0.361], ["Si", 0.6667, 0.3333, 0.361], ["Si", 0.8333, 0.6667, 0.361], ["Si", 0.8333, 0.1667, 0.361], ["C", 0.1667, 0.6667, 0.3479], ["C", 0.3333, 0.0, 0.3479], ["C", 0.1667, 0.1667, 0.3479], ["C", 0.3333, 0.5, 0.3479], ["C", 0.5, 0.8333, 0.3479], ["C", 0.5, 0.3333, 0.3479], ["C", 0.6667, 0.6667, 0.3479], ["C", 0.8333, 0.0, 0.3479], ["C", 0.6667, 0.1667, 0.3479], ["C", 0.8333, 0.5, 0.3479], ["C", 0.0, 0.8333, 0.3479], ["C", 0.0, 0.3333, 0.3479], ["H", 0.1667, 0.6667, 0.3256], ["H", 0.3333, 0.0, 0.3256], ["H", 0.1667, 0.1667, 0.3256], ["H", 0.3333, 0.5, 0.3256], ["H", 0.5, 0.8333, 0.3256], ["H", 0.5, 0.3333, 0.3256], ["H", 0.6667, 0.6667, 0.3256], ["H", 0.8333, 0.0, 0.3256], ["H", 0.6667, 0.1667, 0.3256], ["H", 0.8333, 0.5, 0.3256], ["H", 0.0, 0.8333, 0.3256], ["H", 0.0, 0.3333, 0.3256], ["Si", 0.9988, 0.5011, 0.9983], ["Si", 0.1655, 0.8327, 0.0069], ["Si", 0.0034, 0.0038, 0.9996], ["Si", 0.17, 0.3362, 0.9985], ["Si", 0.3352, 0.673, 0.9998], ["Si", 0.3299, 0.1632, 0.9978], ["Si", 0.5014, 0.5068, 0.9983], ["Si", 0.6709, 0.836, 0.0005], ["Si", 0.5043, 0.0023, 0.998], ["Si", 0.6649, 0.3357, 0.9993], ["Si", 0.8337, 0.6712, 0.0006], ["Si", 0.8376, 0.1674, 0.9979], ["C", 0.1653, 0.665, 0.0136], ["C", 0.3363, 0.0005, 0.0127], ["C", 0.1687, 0.1685, 0.0127], ["C", 0.3343, 0.505, 0.0125], ["C", 0.5031, 0.8373, 0.0129], ["C", 0.4967, 0.3335, 0.0118], ["C", 0.6681, 0.6689, 0.0137], ["C", 0.8367, 0.0026, 0.0132], ["C", 0.6684, 0.1688, 0.0117], ["C", 0.8332, 0.5025, 0.0126], ["C", 0.0, 0.836, 0.0141], ["C", 0.0016, 0.336, 0.012], ["Si", 0.1662, 0.6652, 0.0531], ["Si", 0.3348, 0.001, 0.0527], ["Si", 0.1672, 0.1677, 0.0519], ["Si", 0.3336, 0.5008, 0.0518], ["Si", 0.501, 0.8342, 0.0522], ["Si", 0.4989, 0.3335, 0.0515], ["Si", 0.6664, 0.6664, 0.0525], ["Si", 0.8342, 0.0011, 0.0522], ["Si", 0.6672, 0.1668, 0.0515], ["Si", 0.8329, 0.4997, 0.052], ["Si", 0.9994, 0.8339, 0.0534], ["Si", 0.0, 0.3335, 0.0515], ["C", 0.1667, 0.5, 0.0654], ["C", 0.3333, 0.8333, 0.0654], ["C", 0.1667, 1.0, 0.0654], ["C", 0.3333, 0.3333, 0.0654], ["C", 0.5, 0.6667, 0.0654], ["C", 0.5, 0.1667, 0.0654], ["C", 0.6667, 0.5, 0.0654], ["C", 0.8333, 0.8333, 0.0654], ["C", 0.6667, 1.0, 0.0654], ["C", 0.8333, 0.3333, 0.0654], ["C", 0.0, 0.6667, 0.0654], ["C", 0.0, 0.1667, 0.0654], ["Si", 0.1667, 0.5, 0.1049], ["Si", 0.3333, 0.8333, 0.1049], ["Si", 0.1667, 1.0, 0.1049], ["Si", 0.3333, 0.3333, 0.1049], ["Si", 0.5, 0.6667, 0.1049], ["Si", 0.5, 0.1667, 0.1049], ["Si", 0.6667, 0.5, 0.1049], ["Si", 0.8333, 0.8333, 0.1049], ["Si", 0.6667, 1.0, 0.1049], ["Si", 0.8333, 0.3333, 0.1049], ["Si", 0.0, 0.6667, 0.1049], ["Si", 0.0, 0.1667, 0.1049], ["C", 0.1667, 0.6667, 0.118], ["C", 0.3333, 0.0, 0.118], ["C", 0.1667, 0.1667, 0.118], ["C", 0.3333, 0.5, 0.118], ["C", 0.5, 0.8333, 0.118], ["C", 0.5, 0.3333, 0.118], ["C", 0.6667, 0.6667, 0.118], ["C", 0.8333, 0.0, 0.118], ["C", 0.6667, 0.1667, 0.118], ["C", 0.8333, 0.5, 0.118], ["C", 0.0, 0.8333, 0.118], ["C", 0.0, 0.3333, 0.118], ["Si", 0.1667, 0.6667, 0.1573], ["Si", 0.3333, 0.0, 0.1573], ["Si", 0.1667, 0.1667, 0.1573], ["Si", 0.3333, 0.5, 0.1573], ["Si", 0.5, 0.8333, 0.1573], ["Si", 0.5, 0.3333, 0.1573], ["Si", 0.6667, 0.6667, 0.1573], ["Si", 0.8333, 0.0, 0.1573], ["Si", 0.6667, 0.1667, 0.1573], ["Si", 0.8333, 0.5, 0.1573], ["Si", 0.0, 0.8333, 0.1573], ["Si", 0.0, 0.3333, 0.1573], ["C", 1.0, 0.5, 0.1703], ["C", 0.1667, 0.8333, 0.1703], ["C", 0.0, 0.0, 0.1703], ["C", 0.1667, 0.3333, 0.1703], ["C", 0.3333, 0.6667, 0.1703], ["C", 0.3333, 0.1667, 0.1703], ["C", 0.5, 0.5, 0.1703], ["C", 0.6667, 0.8333, 0.1703], ["C", 0.5, 1.0, 0.1703], ["C", 0.6667, 0.3333, 0.1703], ["C", 0.8333, 0.6667, 0.1703], ["C", 0.8333, 0.1667, 0.1703], ["Si", 1.0, 0.5, 0.2098], ["Si", 0.1667, 0.8333, 0.2098], ["Si", 0.0, 0.0, 0.2098], ["Si", 0.1667, 0.3333, 0.2098], ["Si", 0.3333, 0.6667, 0.2098], ["Si", 0.3333, 0.1667, 0.2098], ["Si", 0.5, 0.5, 0.2098], ["Si", 0.6667, 0.8333, 0.2098], ["Si", 0.5, 1.0, 0.2098], ["Si", 0.6667, 0.3333, 0.2098], ["Si", 0.8333, 0.6667, 0.2098], ["Si", 0.8333, 0.1667, 0.2098], ["C", 0.1667, 0.6667, 0.2229], ["C", 0.3333, 0.0, 0.2229], ["C", 0.1667, 0.1667, 0.2229], ["C", 0.3333, 0.5, 0.2229], ["C", 0.5, 0.8333, 0.2229], ["C", 0.5, 0.3333, 0.2229], ["C", 0.6667, 0.6667, 0.2229], ["C", 0.8333, 0.0, 0.2229], ["C", 0.6667, 0.1667, 0.2229], ["C", 0.8333, 0.5, 0.2229], ["C", 0.0, 0.8333, 0.2229], ["C", 0.0, 0.3333, 0.2229], ["H", 0.1667, 0.6667, 0.2452], ["H", 0.3333, 0.0, 0.2452], ["H", 0.1667, 0.1667, 0.2452], ["H", 0.3333, 0.5, 0.2452], ["H", 0.5, 0.8333, 0.2452], ["H", 0.5, 0.3333, 0.2452], ["H", 0.6667, 0.6667, 0.2452], ["H", 0.8333, 0.0, 0.2452], ["H", 0.6667, 0.1667, 0.2452], ["H", 0.8333, 0.5, 0.2452], ["H", 0.0, 0.8333, 0.2452], ["H", 0.0, 0.3333, 0.2452], ["O", 0.8269, 0.1703, 0.6032], ["Sr", 0.59, 0.2968, 0.7852], ["O", 0.2238, 0.9655, 0.7186], ["Mg", 0.316, 0.1049, 0.7499], ["O", 0.9127, 0.7685, 0.8134], ["O", 0.7716, 0.487, 0.9108], ["Sr", 0.4472, 0.9989, 0.6904], ["Mg", 0.4791, 0.4636, 0.7464], ["O", 0.9434, 0.2014, 0.6606], ["Mg", 0.667, 0.1568, 0.6227], ["Sr", 0.8003, 0.9755, 0.6925], ["O", 0.8453, 0.6892, 0.9666], ["Mg", 0.7022, 0.3916, 0.8727], ["Mg", 0.0196, 0.9312, 0.7288], ["O", 0.332, 0.6981, 0.9663], ["Sr", 0.3896, 0.6308, 0.6882], ["O", 0.4646, 0.9167, 0.8392], ["Mg", 0.6284, 0.9119, 0.8212], ["Sr", 0.8545, 0.3342, 0.6859], ["Mg", 0.7863, 0.6811, 0.7352], ["O", 0.3362, 0.1605, 0.6049], ["Sr", 0.9393, 0.9253, 0.8584], ["O", 0.3603, 0.0951, 0.7956], ["Mg", 0.8321, 0.5245, 0.9494], ["O", 0.5238, 0.1593, 0.7395], ["Mg", 0.3414, 0.3689, 0.8653], ["O", 0.1911, 0.1581, 0.8565], ["O", 0.6586, 0.7864, 0.8509], ["O", 0.6529, 0.842, 0.6038], ["Sr", 0.0227, 0.1624, 0.9314], ["O", 0.5675, 0.9138, 0.7222], ["Sr", 0.8286, 0.4939, 0.6342], ["Sr", 0.0194, 0.878, 0.6449], ["Mg", 0.6638, 0.0958, 0.7445], ["O", 0.6697, 0.4448, 0.6818], ["O", 0.1374, 0.6926, 0.7967], ["O", 0.8828, 0.7824, 0.696], ["O", 0.3085, 0.4135, 0.6599], ["O", 0.0033, 0.9907, 0.966], ["O", 0.2856, 0.0646, 0.6606], ["Sr", 0.0821, 0.2692, 0.7408], ["O", 0.4951, 0.9915, 0.6056], ["O", 0.5066, 0.5224, 0.9651], ["O", 0.6695, 0.3479, 0.9653], ["O", 0.4991, 0.8028, 0.9084], ["Sr", 0.2209, 0.2137, 0.8059], ["Sr", 0.0974, 0.7174, 0.7023], ["Mg", 0.1256, 0.3073, 0.6797], ["O", 0.0318, 0.6606, 0.657], ["Sr", 0.3273, 0.7081, 0.8697], ["O", 0.4123, 0.4273, 0.7842], ["Sr", 0.7197, 0.2189, 0.9308], ["O", 0.6045, 0.1853, 0.8844], ["Mg", 0.1726, 0.6776, 0.629], ["O", 0.8513, 0.9073, 0.9074], ["O", 0.9718, 0.3382, 0.905], ["O", 0.9804, 0.7251, 0.7468], ["O", 0.1563, 0.6932, 0.9065], ["O", 0.3207, 0.136, 0.9644], ["O", 0.6308, 0.1716, 0.6608], ["O", 0.8433, 0.1609, 0.9645], ["Mg", 0.6846, 0.6339, 0.6851], ["Mg", 0.3152, 0.4775, 0.6222], ["O", 0.1313, 0.4671, 0.7062], ["O", 0.1558, 0.3261, 0.6038], ["Mg", 0.6052, 0.7953, 0.7472], ["O", 0.8152, 0.8815, 0.7435], ["O", 0.3689, 0.4455, 0.9027], ["O", 0.6791, 0.4751, 0.7479], ["O", 0.6756, 0.837, 0.9667], ["Mg", 0.6609, 0.6872, 0.621], ["Sr", 0.4601, 0.3385, 0.9355], ["Sr", 0.6178, 0.6029, 0.8171], ["O", 0.6736, 0.0699, 0.7854], ["Sr", 0.2417, 0.8744, 0.9427], ["O", 0.0174, 0.5121, 0.6057], ["O", 0.8261, 0.6778, 0.6068], ["O", 1.0, 0.5182, 0.9646], ["Sr", 0.2683, 0.5454, 0.7979], ["O", 0.8466, 0.2481, 0.7312], ["O", 0.3525, 0.7977, 0.656], ["Mg", 0.0603, 0.821, 0.7825], ["O", 0.2701, 0.4824, 0.8441], ["Sr", 0.8768, 0.9699, 0.7876], ["Sr", 0.9302, 0.4842, 0.7576], ["O", 0.499, 0.5045, 0.606], ["O", 0.8348, 0.0855, 0.8344], ["Mg", 0.8447, 0.2272, 0.803], ["O", 0.6504, 0.315, 0.605], ["Mg", 0.5794, 0.336, 0.7168], ["Sr", 0.4101, 0.1115, 0.8507], ["Sr", 0.4669, 0.3123, 0.6446], ["O", 0.5008, 0.9957, 0.9636], ["O", 0.5514, 0.7649, 0.7884], ["Sr", 0.3996, 0.9014, 0.7885], ["O", 0.6198, 0.726, 0.658], ["Mg", 0.334, 0.0015, 0.6254], ["O", 0.1759, 0.3342, 0.9651], ["O", 0.9141, 0.5018, 0.858], ["Sr", 0.6151, 0.6575, 0.8956], ["O", 0.9921, 0.0102, 0.6063], ["O", 0.3687, 0.287, 0.7237], ["Mg", 0.5165, 0.8301, 0.9478], ["O", 0.5718, 0.6319, 0.7217], ["O", 0.8314, 0.4046, 0.8022], ["O", 0.3316, 0.6589, 0.6058], ["O", 0.54, 0.3999, 0.8526], ["O", 0.0458, 0.2961, 0.7904], ["O", 0.1733, 0.8369, 0.6064], ["Mg", 0.4934, 0.8241, 0.6271], ["Sr", 0.6696, 0.9979, 0.8785], ["Mg", 0.8359, 0.8444, 0.9464], ["O", 0.1065, 0.0297, 0.7672], ["Mg", 0.9691, 0.5305, 0.8969], ["O", 0.0642, 0.117, 0.7031], ["Sr", 0.0156, 0.324, 0.8562], ["Mg", 0.9513, 0.5933, 0.8214], ["Sr", 0.2184, 0.5175, 0.9313], ["Mg", 0.2465, 0.1288, 0.6958], ["Mg", 0.9852, 0.1771, 0.6229]]}, "structure_after_r2scan": {"lattice_angstrom": [[9.228, 5.328, 0.0], [-9.228, 5.328, 0.0], [0.0, 0.0, 48.014]], "sites_fractional": [["Si", 0.0021, 0.4983, 0.5717], ["Si", 0.1655, 0.831, 0.5714], ["Si", 0.9985, 0.9981, 0.5721], ["Si", 0.1618, 0.3279, 0.5698], ["Si", 0.3302, 0.6618, 0.57], ["Si", 0.3313, 0.167, 0.5709], ["Si", 0.4992, 0.4978, 0.5709], ["Si", 0.6647, 0.8356, 0.5706], ["Si", 0.4959, 0.996, 0.5697], ["Si", 0.6617, 0.3281, 0.5715], ["Si", 0.8333, 0.6665, 0.5721], ["Si", 0.8325, 0.166, 0.5695], ["C", 0.1661, 0.6658, 0.5578], ["C", 0.3309, 0.9986, 0.5578], ["C", 0.1641, 0.1632, 0.5575], ["C", 0.3319, 0.4966, 0.5578], ["C", 0.4966, 0.8304, 0.5574], ["C", 0.4992, 0.3329, 0.5578], ["C", 0.6662, 0.6669, 0.5586], ["C", 0.8326, 0.9985, 0.5576], ["C", 0.6633, 0.1634, 0.5575], ["C", 0.8317, 0.4976, 0.5594], ["C", 0.9993, 0.8315, 0.5588], ["C", 0.9984, 0.3326, 0.557], ["Si", 0.1665, 0.6666, 0.5185], ["Si", 0.3326, 0.9996, 0.5185], ["Si", 0.1659, 0.1656, 0.5185], ["Si", 0.3331, 0.4991, 0.5183], ["Si", 0.4993, 0.8328, 0.5181], ["Si", 0.4999, 0.3335, 0.5185], ["Si", 0.6668, 0.6667, 0.5188], ["Si", 0.8335, 0.9996, 0.5185], ["Si", 0.6659, 0.1662, 0.5183], ["Si", 0.833, 0.4996, 0.5192], ["Si", 0.9999, 0.8331, 0.5189], ["Si", 0.9997, 0.3334, 0.5182], ["C", 0.1667, 0.5, 0.5053], ["C", 0.3333, 0.8333, 0.5053], ["C", 0.1667, 1.0, 0.5053], ["C", 0.3333, 0.3333, 0.5053], ["C", 0.5, 0.6667, 0.5053], ["C", 0.5, 0.1667, 0.5053], ["C", 0.6667, 0.5, 0.5053], ["C", 0.8333, 0.8333, 0.5053], ["C", 0.6667, 1.0, 0.5053], ["C", 0.8333, 0.3333, 0.5053], ["C", 0.0, 0.6667, 0.5053], ["C", 0.0, 0.1667, 0.5053], ["Si", 0.1667, 0.5, 0.4659], ["Si", 0.3333, 0.8333, 0.4659], ["Si", 0.1667, 1.0, 0.4659], ["Si", 0.3333, 0.3333, 0.4659], ["Si", 0.5, 0.6667, 0.4659], ["Si", 0.5, 0.1667, 0.4659], ["Si", 0.6667, 0.5, 0.4659], ["Si", 0.8333, 0.8333, 0.4659], ["Si", 0.6667, 1.0, 0.4659], ["Si", 0.8333, 0.3333, 0.4659], ["Si", 0.0, 0.6667, 0.4659], ["Si", 0.0, 0.1667, 0.4659], ["C", 0.1667, 0.6667, 0.4527], ["C", 0.3333, 0.0, 0.4527], ["C", 0.1667, 0.1667, 0.4527], ["C", 0.3333, 0.5, 0.4527], ["C", 0.5, 0.8333, 0.4527], ["C", 0.5, 0.3333, 0.4527], ["C", 0.6667, 0.6667, 0.4527], ["C", 0.8333, 0.0, 0.4527], ["C", 0.6667, 0.1667, 0.4527], ["C", 0.8333, 0.5, 0.4527], ["C", 0.0, 0.8333, 0.4527], ["C", 0.0, 0.3333, 0.4527], ["Si", 0.1667, 0.6667, 0.4134], ["Si", 0.3333, 0.0, 0.4134], ["Si", 0.1667, 0.1667, 0.4134], ["Si", 0.3333, 0.5, 0.4134], ["Si", 0.5, 0.8333, 0.4134], ["Si", 0.5, 0.3333, 0.4134], ["Si", 0.6667, 0.6667, 0.4134], ["Si", 0.8333, 0.0, 0.4134], ["Si", 0.6667, 0.1667, 0.4134], ["Si", 0.8333, 0.5, 0.4134], ["Si", 0.0, 0.8333, 0.4134], ["Si", 0.0, 0.3333, 0.4134], ["C", 1.0, 0.5, 0.4004], ["C", 0.1667, 0.8333, 0.4004], ["C", 0.0, 0.0, 0.4004], ["C", 0.1667, 0.3333, 0.4004], ["C", 0.3333, 0.6667, 0.4004], ["C", 0.3333, 0.1667, 0.4004], ["C", 0.5, 0.5, 0.4004], ["C", 0.6667, 0.8333, 0.4004], ["C", 0.5, 1.0, 0.4004], ["C", 0.6667, 0.3333, 0.4004], ["C", 0.8333, 0.6667, 0.4004], ["C", 0.8333, 0.1667, 0.4004], ["Si", 1.0, 0.5, 0.361], ["Si", 0.1667, 0.8333, 0.361], ["Si", 0.0, 0.0, 0.361], ["Si", 0.1667, 0.3333, 0.361], ["Si", 0.3333, 0.6667, 0.361], ["Si", 0.3333, 0.1667, 0.361], ["Si", 0.5, 0.5, 0.361], ["Si", 0.6667, 0.8333, 0.361], ["Si", 0.5, 1.0, 0.361], ["Si", 0.6667, 0.3333, 0.361], ["Si", 0.8333, 0.6667, 0.361], ["Si", 0.8333, 0.1667, 0.361], ["C", 0.1667, 0.6667, 0.3479], ["C", 0.3333, 0.0, 0.3479], ["C", 0.1667, 0.1667, 0.3479], ["C", 0.3333, 0.5, 0.3479], ["C", 0.5, 0.8333, 0.3479], ["C", 0.5, 0.3333, 0.3479], ["C", 0.6667, 0.6667, 0.3479], ["C", 0.8333, 0.0, 0.3479], ["C", 0.6667, 0.1667, 0.3479], ["C", 0.8333, 0.5, 0.3479], ["C", 0.0, 0.8333, 0.3479], ["C", 0.0, 0.3333, 0.3479], ["H", 0.1667, 0.6667, 0.3256], ["H", 0.3333, 0.0, 0.3256], ["H", 0.1667, 0.1667, 0.3256], ["H", 0.3333, 0.5, 0.3256], ["H", 0.5, 0.8333, 0.3256], ["H", 0.5, 0.3333, 0.3256], ["H", 0.6667, 0.6667, 0.3256], ["H", 0.8333, 0.0, 0.3256], ["H", 0.6667, 0.1667, 0.3256], ["H", 0.8333, 0.5, 0.3256], ["H", 0.0, 0.8333, 0.3256], ["H", 0.0, 0.3333, 0.3256], ["Si", 0.0003, 0.5014, 0.9985], ["Si", 0.167, 0.8333, 0.0106], ["Si", 0.0037, 0.0027, 0.0], ["Si", 0.1708, 0.3349, 0.9988], ["Si", 0.3366, 0.6708, 0.0002], ["Si", 0.3282, 0.1606, 0.9981], ["Si", 0.5017, 0.5047, 0.998], ["Si", 0.6713, 0.8348, 0.0006], ["Si", 0.5052, 0.0001, 0.9978], ["Si", 0.6656, 0.3332, 0.9995], ["Si", 0.8335, 0.6685, 0.0006], ["Si", 0.8393, 0.1663, 0.9982], ["C", 0.1668, 0.6654, 0.0136], ["C", 0.3373, 0.9995, 0.0128], ["C", 0.1684, 0.1673, 0.0129], ["C", 0.3351, 0.5033, 0.0125], ["C", 0.5036, 0.8357, 0.0129], ["C", 0.4972, 0.3317, 0.0115], ["C", 0.6684, 0.6674, 0.0134], ["C", 0.8369, 0.001, 0.0134], ["C", 0.6692, 0.167, 0.0115], ["C", 0.8338, 0.5009, 0.0126], ["C", 0.0002, 0.8342, 0.0142], ["C", 0.0029, 0.336, 0.0119], ["Si", 0.1663, 0.6648, 0.0535], ["Si", 0.3355, 0.0012, 0.0531], ["Si", 0.167, 0.1676, 0.052], ["Si", 0.3342, 0.5005, 0.0518], ["Si", 0.5014, 0.834, 0.0521], ["Si", 0.4988, 0.3334, 0.0513], ["Si", 0.6662, 0.6659, 0.0523], ["Si", 0.8342, 0.001, 0.0522], ["Si", 0.6674, 0.1662, 0.0514], ["Si", 0.8326, 0.4992, 0.052], ["Si", 0.9986, 0.8334, 0.0537], ["Si", 0.9999, 0.3334, 0.0515], ["C", 0.1667, 0.5, 0.0654], ["C", 0.3333, 0.8333, 0.0654], ["C", 0.1667, 1.0, 0.0654], ["C", 0.3333, 0.3333, 0.0654], ["C", 0.5, 0.6667, 0.0654], ["C", 0.5, 0.1667, 0.0654], ["C", 0.6667, 0.5, 0.0654], ["C", 0.8333, 0.8333, 0.0654], ["C", 0.6667, 1.0, 0.0654], ["C", 0.8333, 0.3333, 0.0654], ["C", 0.0, 0.6667, 0.0654], ["C", 0.0, 0.1667, 0.0654], ["Si", 0.1667, 0.5, 0.1049], ["Si", 0.3333, 0.8333, 0.1049], ["Si", 0.1667, 1.0, 0.1049], ["Si", 0.3333, 0.3333, 0.1049], ["Si", 0.5, 0.6667, 0.1049], ["Si", 0.5, 0.1667, 0.1049], ["Si", 0.6667, 0.5, 0.1049], ["Si", 0.8333, 0.8333, 0.1049], ["Si", 0.6667, 1.0, 0.1049], ["Si", 0.8333, 0.3333, 0.1049], ["Si", 0.0, 0.6667, 0.1049], ["Si", 0.0, 0.1667, 0.1049], ["C", 0.1667, 0.6667, 0.118], ["C", 0.3333, 0.0, 0.118], ["C", 0.1667, 0.1667, 0.118], ["C", 0.3333, 0.5, 0.118], ["C", 0.5, 0.8333, 0.118], ["C", 0.5, 0.3333, 0.118], ["C", 0.6667, 0.6667, 0.118], ["C", 0.8333, 0.0, 0.118], ["C", 0.6667, 0.1667, 0.118], ["C", 0.8333, 0.5, 0.118], ["C", 0.0, 0.8333, 0.118], ["C", 0.0, 0.3333, 0.118], ["Si", 0.1667, 0.6667, 0.1573], ["Si", 0.3333, 0.0, 0.1573], ["Si", 0.1667, 0.1667, 0.1573], ["Si", 0.3333, 0.5, 0.1573], ["Si", 0.5, 0.8333, 0.1573], ["Si", 0.5, 0.3333, 0.1573], ["Si", 0.6667, 0.6667, 0.1573], ["Si", 0.8333, 0.0, 0.1573], ["Si", 0.6667, 0.1667, 0.1573], ["Si", 0.8333, 0.5, 0.1573], ["Si", 0.0, 0.8333, 0.1573], ["Si", 0.0, 0.3333, 0.1573], ["C", 1.0, 0.5, 0.1703], ["C", 0.1667, 0.8333, 0.1703], ["C", 0.0, 0.0, 0.1703], ["C", 0.1667, 0.3333, 0.1703], ["C", 0.3333, 0.6667, 0.1703], ["C", 0.3333, 0.1667, 0.1703], ["C", 0.5, 0.5, 0.1703], ["C", 0.6667, 0.8333, 0.1703], ["C", 0.5, 1.0, 0.1703], ["C", 0.6667, 0.3333, 0.1703], ["C", 0.8333, 0.6667, 0.1703], ["C", 0.8333, 0.1667, 0.1703], ["Si", 1.0, 0.5, 0.2098], ["Si", 0.1667, 0.8333, 0.2098], ["Si", 0.0, 0.0, 0.2098], ["Si", 0.1667, 0.3333, 0.2098], ["Si", 0.3333, 0.6667, 0.2098], ["Si", 0.3333, 0.1667, 0.2098], ["Si", 0.5, 0.5, 0.2098], ["Si", 0.6667, 0.8333, 0.2098], ["Si", 0.5, 1.0, 0.2098], ["Si", 0.6667, 0.3333, 0.2098], ["Si", 0.8333, 0.6667, 0.2098], ["Si", 0.8333, 0.1667, 0.2098], ["C", 0.1667, 0.6667, 0.2229], ["C", 0.3333, 0.0, 0.2229], ["C", 0.1667, 0.1667, 0.2229], ["C", 0.3333, 0.5, 0.2229], ["C", 0.5, 0.8333, 0.2229], ["C", 0.5, 0.3333, 0.2229], ["C", 0.6667, 0.6667, 0.2229], ["C", 0.8333, 0.0, 0.2229], ["C", 0.6667, 0.1667, 0.2229], ["C", 0.8333, 0.5, 0.2229], ["C", 0.0, 0.8333, 0.2229], ["C", 0.0, 0.3333, 0.2229], ["H", 0.1667, 0.6667, 0.2452], ["H", 0.3333, 0.0, 0.2452], ["H", 0.1667, 0.1667, 0.2452], ["H", 0.3333, 0.5, 0.2452], ["H", 0.5, 0.8333, 0.2452], ["H", 0.5, 0.3333, 0.2452], ["H", 0.6667, 0.6667, 0.2452], ["H", 0.8333, 0.0, 0.2452], ["H", 0.6667, 0.1667, 0.2452], ["H", 0.8333, 0.5, 0.2452], ["H", 0.0, 0.8333, 0.2452], ["H", 0.0, 0.3333, 0.2452], ["O", 0.8323, 0.1682, 0.6033], ["Sr", 0.6006, 0.2674, 0.7877], ["O", 0.2347, 0.9359, 0.7182], ["Mg", 0.3255, 0.0731, 0.7501], ["O", 0.9209, 0.7378, 0.8136], ["O", 0.777, 0.4787, 0.9109], ["Sr", 0.4531, 0.9683, 0.6897], ["Mg", 0.4918, 0.4327, 0.7478], ["O", 0.956, 0.1732, 0.6611], ["Mg", 0.6676, 0.1472, 0.6218], ["Sr", 0.8066, 0.9425, 0.6936], ["O", 0.8466, 0.6853, 0.9664], ["Mg", 0.7108, 0.3734, 0.8732], ["Mg", 0.0303, 0.899, 0.7295], ["O", 0.3305, 0.6934, 0.9666], ["Sr", 0.4081, 0.6108, 0.6894], ["O", 0.4788, 0.8918, 0.8408], ["Mg", 0.641, 0.8841, 0.8225], ["Sr", 0.8564, 0.2986, 0.6851], ["Mg", 0.7985, 0.6521, 0.7382], ["O", 0.3358, 0.1661, 0.6044], ["Sr", 0.9494, 0.9044, 0.8604], ["O", 0.3744, 0.0677, 0.7999], ["Mg", 0.8323, 0.5191, 0.9498], ["O", 0.5311, 0.1258, 0.7423], ["Mg", 0.3462, 0.3427, 0.8662], ["O", 0.2034, 0.1292, 0.8582], ["O", 0.6712, 0.7599, 0.8521], ["O", 0.6512, 0.8352, 0.6048], ["Sr", 0.0309, 0.1595, 0.9325], ["O", 0.573, 0.8789, 0.7227], ["Sr", 0.8341, 0.4892, 0.6345], ["Sr", 0.0211, 0.868, 0.6453], ["Mg", 0.6706, 0.061, 0.7454], ["O", 0.6793, 0.4096, 0.6833], ["O", 0.1502, 0.6631, 0.7982], ["O", 0.895, 0.7524, 0.6992], ["O", 0.3138, 0.4013, 0.6593], ["O", 0.0036, 0.9854, 0.9666], ["O", 0.3, 0.0556, 0.66], ["Sr", 0.0883, 0.2375, 0.7409], ["O", 0.4914, 0.9885, 0.605], ["O", 0.5061, 0.5174, 0.9647], ["O", 0.6719, 0.3432, 0.9653], ["O", 0.4992, 0.7745, 0.9091], ["Sr", 0.2329, 0.1832, 0.8073], ["Sr", 0.1039, 0.6854, 0.7023], ["Mg", 0.1366, 0.285, 0.68], ["O", 0.0401, 0.6574, 0.6565], ["Sr", 0.3305, 0.6847, 0.8698], ["O", 0.4254, 0.3948, 0.7857], ["Sr", 0.7234, 0.2106, 0.9316], ["O", 0.623, 0.1682, 0.8848], ["Mg", 0.1759, 0.67, 0.6285], ["O", 0.8538, 0.9006, 0.9081], ["O", 0.9877, 0.3368, 0.9063], ["O", 0.9934, 0.6917, 0.7481], ["O", 0.1642, 0.6903, 0.9065], ["O", 0.315, 0.1261, 0.965], ["O", 0.6422, 0.1295, 0.6607], ["O", 0.8493, 0.1595, 0.9648], ["Mg", 0.7015, 0.602, 0.688], ["Mg", 0.3157, 0.4736, 0.6221], ["O", 0.1416, 0.4404, 0.7073], ["O", 0.1559, 0.3231, 0.6036], ["Mg", 0.6147, 0.766, 0.7491], ["O", 0.8261, 0.8528, 0.7459], ["O", 0.3737, 0.4251, 0.9029], ["O", 0.6917, 0.4427, 0.7494], ["O", 0.6753, 0.8355, 0.9667], ["Mg", 0.6647, 0.6808, 0.6215], ["Sr", 0.4611, 0.3245, 0.9372], ["Sr", 0.6299, 0.5766, 0.8185], ["O", 0.6872, 0.0339, 0.7863], ["Sr", 0.2174, 0.8372, 0.9466], ["O", 0.0182, 0.5081, 0.6053], ["O", 0.8286, 0.6711, 0.6067], ["O", 0.0072, 0.5269, 0.9647], ["Sr", 0.2782, 0.5124, 0.7984], ["O", 0.8509, 0.2125, 0.7305], ["O", 0.3577, 0.7629, 0.6571], ["Mg", 0.0716, 0.7891, 0.7833], ["O", 0.2709, 0.4535, 0.8451], ["Sr", 0.8946, 0.9425, 0.7894], ["Sr", 0.939, 0.4494, 0.7583], ["O", 0.4992, 0.5023, 0.6058], ["O", 0.8472, 0.06, 0.8361], ["Mg", 0.8564, 0.1933, 0.8039], ["O", 0.6509, 0.3097, 0.6056], ["Mg", 0.5906, 0.3016, 0.7187], ["Sr", 0.4191, 0.0846, 0.8528], ["Sr", 0.4697, 0.3093, 0.6445], ["O", 0.4993, 0.9907, 0.9634], ["O", 0.5542, 0.7301, 0.7901], ["Sr", 0.4101, 0.874, 0.7909], ["O", 0.6485, 0.6989, 0.6607], ["Mg", 0.331, 0.0056, 0.6226], ["O", 0.1798, 0.3329, 0.9654], ["O", 0.922, 0.4848, 0.8592], ["Sr", 0.6207, 0.6355, 0.897], ["O", 0.9953, 0.001, 0.606], ["O", 0.381, 0.257, 0.7245], ["Mg", 0.5146, 0.8242, 0.9479], ["O", 0.585, 0.6024, 0.7239], ["O", 0.8463, 0.3718, 0.8038], ["O", 0.3304, 0.6548, 0.6049], ["O", 0.5454, 0.3738, 0.8532], ["O", 0.0552, 0.2598, 0.7901], ["O", 0.1744, 0.8322, 0.6061], ["Mg", 0.4871, 0.8226, 0.6252], ["Sr", 0.6771, 0.9724, 0.88], ["Mg", 0.8356, 0.8413, 0.9473], ["O", 0.1227, 0.996, 0.7681], ["Mg", 0.9777, 0.521, 0.8981], ["O", 0.0737, 0.0871, 0.7035], ["Sr", 0.0153, 0.3071, 0.8574], ["Mg", 0.9622, 0.5672, 0.822], ["Sr", 0.2382, 0.5132, 0.9311], ["Mg", 0.2567, 0.1016, 0.6966], ["Mg", 0.9895, 0.1665, 0.6224]]}, "definitions": "The barrier for holes is the channel's valence edge less the insulator's, and that for electrons is the insulator's conduction edge less the channel's. By our own rule, the glass's valence edge passes over one filled level for every 20 anions, which in oxides usually puts it 0.2 to 0.7 eV under the highest, and with nitrogen can put it further. Its conduction edge passes over up to as many empty levels that are spread over fewer than ten atoms.", "run_times": ["r²SCAN and HSE06 on the channel's crystal (8 atoms): 8 s on 16 vCPUs (Intel Xeon).", "melt, quench and vibrations of the glass with PET-MAD, 6 runs (116 atoms): 2,060 to 2,735 s each on 4 vCPUs (AMD EPYC).", "r²SCAN relaxation of the glass in the DFT code, 6 runs (116 atoms): 131 to 851 s each on 16 vCPUs (AMD EPYC).", "levels of the glass in the DFT code, once with HSE06 and twice with dielectric-dependent PBE0, 6 runs (116 atoms): 345 to 571 s each on 16 vCPUs (AMD EPYC, Intel Xeon).", "melt and quench of the insulator on the channel with PET-MAD, 10 runs (288 atoms): 709 to 2,894 s each on 16 vCPUs (AMD EPYC, Intel Xeon).", "r²SCAN relaxation of the stack in the DFT code, 10 runs (384 atoms): 237 to 1,064 s each on 16 vCPUs (AMD EPYC, Intel Xeon)."]}